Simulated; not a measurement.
{"formula": "Fe5Co", "space_group": "P4/mmm", "property": "plasma frequency and Fermi velocity", "method": {"name": "r²SCAN", "program": "The DFT code and BoltzTraP2 26.3.1", "known_error": "In our tests on 28 metals, its plasma frequencies missed the measured ones by 13% in the median and were mostly too high, most of all in the magnets Fe and FeSn, at 1.7 and 2.6 times the measured."}, "notes": ["BoltzTraP2 interpolated the bands from 1734 irreducible k-points. The sums over the Fermi surface are at 300 K, without spin–orbit coupling. The plasma frequency is Drude's, unscreened. All electrons are taken to have one mean free path λ, which isn't calculated. Correlations that make electrons heavier are left out.", "These are the figures of the magnetic order that is given, and can change much with that order.", "The remaining notes are on the crystal's structure and ground state.", "r²SCAN puts the magnetic metals Cr, Fe and Co too low in energy beside many of their compounds, so one that has been made can seem unstable, most of all where that element is among its competing phases.", "r²SCAN can give a metal moments that are too large, or that the real one lacks, and can choose the wrong order."], "values": {"plasma_frequency_eV": 6.24, "rms_fermi_velocity_1e5_m_per_s": 5.66, "resistivity_times_mean_free_path_1e-16_ohm_m2": 9.11, "lowest_plasma_frequency_eV": 6.09, "highest_plasma_frequency_eV": 6.32, "resistivity_times_mean_free_path_along_best_axis_1e-16_ohm_m2": 8.25, "resistivity_times_mean_free_path_along_worst_axis_1e-16_ohm_m2": 11.5, "spin_polarisation_of_current_percent": 57}, "structure": {"cell": {"a": 2.839, "c": 8.613}, "sites": [["Fe", "1a", 0, 0, 0], ["Fe", "2g", 0, 0, 0.3374], ["Fe", "2h", 0.5, 0.5, 0.1666], ["Co", "1d", 0.5, 0.5, 0.5]], "relaxed_in": "r²SCAN", "starting_structure": "a calculated one from the Alexandria database"}, "ground_state": {"method": "r²SCAN", "program": "dft", "energy_above_hull_meV_per_atom": 1, "magnetic_order": "ferromagnetic"}, "notes_on_the_results": {"notes": ["The plasma frequency is 6.32 eV in the ab plane and 6.09 along c, with a root mean square of 6.24.", "The resistivity times λ is 8.25 × 10⁻¹⁶ Ω m² in the ab plane and 11.5 along c, with a harmonic mean of 9.11.", "The mean plasma frequency is 5.53 eV for the majority spin and 2.90 eV for the minority spin, which add in squares. In these sums the two spins have 0.13 and 0.41 states per eV and atom, with root-mean-square velocities of 10.3 and 3.01 × 10⁵ m/s. With one relaxation time, the current's spin polarisation is 57%, in favour of the majority spin."]}, "run_times": {"this_property": ["r²SCAN single point with band energies (6 atoms, 1,152 k-points, bands at 112 k-points, spin-polarised): 18 s on 4 vCPUs (AMD EPYC).", "r²SCAN single point with band energies, 10 runs (6 atoms, 1,152 k-points, spin-polarised): from 12 s (bands at 434 k-points) to 17 s (bands at 433 k-points) on 16 vCPUs (AMD EPYC), summing to 2.5 min.", "BoltzTraP2, band interpolation and Boltzmann transport, 4 runs (6 atoms): from 24 s (13 bands, 270 irreducible k-points) to 43 s (15 bands, 1,734 irreducible k-points) on 4 vCPUs (AMD EPYC), summing to 2.0 min.", "Together these used 49 vCPU-minutes."]}}